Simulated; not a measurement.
{"formula": "CsBaPS4", "space_group": "Pnma", "property": "Seebeck coefficient against doping and temperature", "of": {"carriers": "electrons"}, "method": {"name": "Boltzmann equation at a constant relaxation time, on r²SCAN's bands with spin–orbit coupling and without rVV10", "program": "The DFT code and BoltzTraP2 26.3.1", "known_error": "In our only tests with gaps over 1 eV in r²SCAN, on three oxides and TiCoSb, whose gaps reach 2.2 eV, it fell short of all 14 measured coefficients, typically by a third. Our checks add no k-points between the lines that a note describes, so a value can occasionally be off by several times what they show, above all where many bands cross near an edge, as in a supercell."}, "notes": ["Each mass is that of one parabolic band with as many electrons and the same conductivity or Seebeck coefficient.", "The values without an axis are for grains of all orientations side by side.", "While one sign of carrier conducts, the coefficient depends on how the relaxation time changes with energy, and not on its length. The second set of values has scattering in proportion to the density of states, which in doped crystals missed measurements by more, nearly always falling short, and sometimes had the wrong sign.", "The highest power factor is sought among the dopings of 10¹⁷ to 10²¹ per cm³ that give the coefficient the carriers' own sign, and leave the Fermi level within 0.5 eV of the gap.", "Doping only moves the Fermi level in the static crystal's bands, which is crude at 10²¹ per cm³. Phonon drag and polarons are left out, and whether the crystal can be so doped or so heated isn't calculated.", "The remaining notes are on the crystal's structure and ground state.", "The gap in r²SCAN+rVV10 is typically 20 to 30% too narrow, by our tests."], "structure": {"cell": {"a": 11.618, "b": 6.809, "c": 10.032}, "sites": [["Cs", "4c", 0.0692, 0.25, 0.1387], ["Ba", "4c", 0.1515, 0.25, 0.5979], ["P", "4c", 0.3226, 0.25, 0.8834], ["S", "4c", 0.4104, 0.25, 0.0603], ["S", "4c", 0.4296, 0.25, 0.7212], ["S", "8d", 0.2226, 0.0041, 0.8704]], "relaxed_in": "r²SCAN+rVV10", "starting_structure": "a calculated one from the Materials Project"}, "values": {"net_doping_per_cm3": [1e+18, 1e+19, 1e+20, 1e+21], "seebeck_coefficient_microvolt_per_K": {"300 K": [-441, -248, -92, -22], "600 K": [-536, -340, -160, -49], "900 K": [-594, -397, -209, -73]}, "seebeck_coefficient_with_scattering_by_density_of_states_microvolt_per_K": {"300 K": [-392, -200, -55, 14], "600 K": [-480, -284, -108, 14], "900 K": [-531, -334, -146, 2]}, "seebeck_coefficient_by_axis_microvolt_per_K": {"a": {"300 K": [-442, -248, -90, null], "600 K": [-533, -337, -154, null], "900 K": [-584, -386, -195, null]}, "b": {"300 K": [-442, -250, -94, -40], "600 K": [-542, -346, -168, -77], "900 K": [-610, -413, -227, -104]}, "c": {"300 K": [-440, -246, -90, 2], "600 K": [-532, -336, -154, -12], "900 K": [-582, -385, -194, -28]}}, "conductivity_over_relaxation_time_1e18_per_ohm_m_s": {"300 K": [0.041, 0.4, 3.7, 25], "600 K": [0.038, 0.37, 3.5, 23], "900 K": [0.034, 0.34, 3.2, 22]}, "conductivity_over_relaxation_time_by_axis_1e18_per_ohm_m_s": {"a": {"300 K": [0.03, 0.3, 2.8, null], "600 K": [0.028, 0.28, 2.6, null], "900 K": [0.024, 0.24, 2.3, null]}, "b": {"300 K": [0.049, 0.49, 4.6, 39], "600 K": [0.046, 0.46, 4.4, 39], "900 K": [0.044, 0.44, 4.3, 37]}, "c": {"300 K": [0.043, 0.42, 3.8, 19], "600 K": [0.039, 0.38, 3.6, 18], "900 K": [0.034, 0.34, 3.1, 16]}}, "fermi_level_above_the_conduction_band_bottom_eV": {"300 K": [-0.07, 0.0, 0.1, 0.41], "600 K": [-0.19, -0.07, 0.08, 0.39], "900 K": [-0.34, -0.16, 0.04, 0.36]}, "conductivity_mass_in_electron_masses": {"300 K": [0.69, 0.7, 0.75, 1.1], "600 K": [0.75, 0.76, 0.8, 1.2], "900 K": [0.83, 0.83, 0.88, 1.3]}, "seebeck_mass_in_electron_masses": {"300 K": [0.67, 0.67, 0.7, 0.73], "600 K": [0.7, 0.7, 0.72, 0.83], "900 K": [0.73, 0.73, 0.75, 0.83]}, "highest_power_factor_over_relaxation_time_1e10_W_per_m_K2_s": {"300 K": 3.3, "600 K": 9.2, "900 K": 16}, "doping_at_that_power_factor_per_cm3": {"300 K": 5e+19, "600 K": 1e+20, "900 K": 2e+20}, "seebeck_coefficient_at_that_power_factor_microvolt_per_K": {"300 K": -130, "600 K": -137, "900 K": -147}, "gap_of_these_bands_eV": 2.69}, "ground_state": {"method": "r²SCAN+rVV10", "program": "dft", "energy_above_hull_meV_per_atom": 0, "magnetic_order": "none"}, "notes_on_the_results": {"notes": ["The bands have a gap of 2.69 eV, against a gap of 2.69 eV without spin–orbit coupling.", "Within 0.3 eV of their bottom, the conduction bands have minima at Γ (one valley).", "The sums count the calculated bands' states within 1.2 eV of the band edges, with BoltzTraP2's limit on the Fermi function's argument (fd._FD_XMAX) set to 60. For the second set, our script finds the mean squared velocity at each energy in bins of 0.005 meV, on up to eight randomly shifted k-meshes.", "BoltzTraP2 interpolated the bands from 104 k-points that symmetry leaves distinct, and misses further points near the edges by about 1 meV. The crystal's lattice planes lie up to 11.6 Å apart, so each k-point near a band edge was put on a line of 12 across the zone, at right angles to those planes. As a check, the sums were repeated with lines of half as many, and with a Fourier series that is smoother from one line to the next, each time with other random shifts. That changes the given tables of Seebeck coefficients and conductivities by 5% or less, with a coefficient's size taken as at least 86 μV/K and at most 500. Any that it changes by over 5%, or doesn't give, is null, as is an axis's coefficient wherever its conductivity is. So is any mass or power factor that rests on one, or itself changes by over 10%, or whose best doping isn't settled."]}, "run_times": {"this_property": ["r²SCAN single point (28 atoms, 12 k-points): 29 s on 4 vCPUs (AMD EPYC).", "r²SCAN single point (28 atoms, 54 k-points): 14 s on 16 vCPUs (AMD EPYC).", "r²SCAN single point with band energies, 3 runs (28 atoms, 12 k-points): from 9 s (bands at 7 k-points) to 23 s (bands at 48 k-points) on 16 vCPUs (AMD EPYC), summing to 44 s.", "r²SCAN+SOC single point with band energies, 3 runs (28 atoms, 12 k-points): from 26 s (bands at 4 k-points) to 1.7 min (bands at 41 k-points) on 16 vCPUs (Intel Xeon), summing to 2.6 min.", "r²SCAN+SOC single point with band energies (28 atoms, 12 k-points, bands at 69 k-points): 3.6 min on 16 vCPUs (Intel Xeon).", "BoltzTraP2, band interpolation and Boltzmann transport, 3 runs (28 atoms, 22 bands): from 9 s to 11 s (both of those: 104 irreducible k-points) on 4 vCPUs (AMD EPYC), summing to 30 s.", "BoltzTraP2, band interpolation and search for valleys (28 atoms, 22 bands, 41 irreducible k-points): 2 s on 4 vCPUs (Intel Xeon).", "Together these used 2.0 vCPU-hours."]}}